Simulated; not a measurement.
{"formula": "Ca4GeSb", "space_group": "C2/c", "property": "orbital make-up of the electronic states", "method": {"name": "r²SCAN, with Löwdin's projections of the states", "program": "our DFT code", "known_error": "In our tests on 61 crystals, our DFT code and VASP agreed within 0.05 eV on a centre and 1 point on a share nine times in ten, but another choice of orbitals often changes a share by 10 to 60% of itself, and typically moves a centre by 0.1 eV, or by 0.3 for an early metal's d and 0.7 for a metal's p."}, "notes": ["Our DFT code projects the states on free atoms' orbitals, made orthogonal by Löwdin's method, and our own script averages over energy, so counts and shares are approximate.", "The values leave out spin–orbit coupling."], "caution": "The crystal's structure or ground state is in some doubt; see the notes after the results.", "values": {"filled_shells": null, "shares_at_the_fermi_level_percent": null}, "structure": {"cell": {"a": 9.576, "b": 13.727, "c": 6.807, "beta": 122.3}, "sites": [["Ca", "8f", 0.1171, 0.1757, 0.0963], ["Ca", "8f", 0.2068, 0.4373, 0.2829], ["Ge", "4e", 0, 0.9988, 0.25], ["Sb", "4e", 0, 0.6355, 0.25]], "relaxed_in": "r²SCAN", "starting_structure": "a calculated one from the Alexandria database"}, "ground_state": {"method": "r²SCAN", "program": "our DFT code", "energy_above_hull_meV_per_atom": 102, "magnetic_order": "ferromagnetic"}, "notes_on_the_results": {"notes": ["A run for this analysis departs from the ground state's: a moment differs by 0.29 μB. So one of the two isn't converged, or they are in different states. For that reason its figures, which follow, don't count as the crystal's values. Filled states per atom, of the shells that this analysis covers, with their centre, and in brackets their mean energies around the 10% and the 90% mark: Ge 4s, 1.8 electrons at −8.14 eV (−8.88 to −5.44); Ge 4p, 4.2 electrons at −1.86 eV (−3.32 to −0.92); Sb 5s, 1.8 electrons at −9.48 eV (−9.65 to −7.89); Sb 5p, 4.9 electrons at −2.64 eV (−3.55 to −1.52). Energies are from the Fermi level, and states are counted down to −17 eV. A shell may have gaps between its marks, and a little weight in a distant band can pull either one far out.", "A run for this analysis departs from the ground state's: a moment differs by 0.29 μB. So one of the two isn't converged, or they are in different states. For that reason its figures, which follow, don't count as the crystal's values. States at the Fermi level, per eV and per atom of each element: Ca 3d 0.186, Ge 4s 0.008, Ge 4p 0.161, Sb 5s 0.004 and Sb 5p 0.076. So the states there are 53% Ca 3d, 1% Ge 4s, 11% Ge 4p, 5% Sb 5p and 29% in other orbitals. The d shell of Ca is wide enough to take in part of its neighbours' states, so its share can be too high. All the states, of both spins, per eV and atom: 0.234 at the Fermi level. Below it they average 0.597 over 0.3 eV and 0.435 over 1.5 eV, and above it 0.281 and 0.764. Averaged over about 0.1 eV, the curve that gives those means has 0.534 at its own Fermi level, so the figures at the Fermi level depend much on how the states are smeared and sampled. Within 1.5 eV of the Fermi level, and averaged over about 0.1 eV, that density is highest (1.28) at +1.30 eV. It is lowest (0.010) at −1.00 eV.", "The remaining notes are on the crystal's structure and ground state.", "DFT often gives a metal weak moments that the real one lacks, so this one's may not be real."]}, "run_times": {"this_property": ["Our DFT code, r²SCAN single point with density of states, 4 runs (12 atoms, 11×11×11 k-mesh for the density of states, spin-polarised): from 3.0 min (6×6×6 k-mesh) to 12 min (9×9×9 k-mesh) on 16 vCPUs (Intel Xeon), summing to 29 min.", "Of these, the runs added for the analysis of the shells (methods run: r²SCAN) used 4.2 vCPU-hours.", "Of these, the runs added for the analysis of the Fermi level (methods run: r²SCAN) used 3.6 vCPU-hours.", "A calculation may also rest on runs that weren't added for it."]}}